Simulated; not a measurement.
{"property": "adsorption energy", "adsorbate": "Cl", "adsorbate_name": "chlorine atom", "adsorbate_formula": "Cl", "surface": "bare tetragonal SrTiO₃(001), TiO₂-ended", "series": ["Adsorption of single atoms on bare tetragonal SrTiO₃(001), TiO₂-ended, changing the element", "Adsorption of Cl on bare TiO₂ and SrTiO₃, changing the form and face"], "definition": "The energy of the slab with one adsorbate, less those of the relaxed clean slab and the free adsorbate, so that a negative one means binding. It has no zero-point, thermal or spin–orbit term.", "method": "Plane-wave PAW DFT, with a dipole correction and Gaussian smearing of 0.01 eV, extrapolated to none. r²SCAN+rVV10 relaxed the slabs at a cutoff of 570 eV with a shifted 2×2 mesh. rev-vdW-DF2, RPBE-D3 and HSE06-D3 are self-consistent single points on those structures, at 510 eV. D3 is the dftd3 library's, with zero damping for RPBE and Becke–Johnson damping for HSE06. The free adsorbate is in a box, at Γ. The DFT code's cutoffs are the middle of a smooth edge, and its single points have its search for lower electronic states. Its runs with the adsorbate are spin-polarised, with the total moment held. This state may have a partly filled band, so it and the clean slab also had single points with a shifted 4×4 mesh, with a free moment, which ended at 0.9 μB. Those move its energy in r²SCAN+rVV10 only by 0.01 eV (0% of the first value), and the first mesh's values are kept.", "slab": "The slab was cut from the bulk crystal, with 5 planes, of which the lowest 2 are held. Its back is bare and relaxed. Its cell has 24 Ti, 64 O and 16 Sr, and one adsorbate on one side, which is 0.83 per nm².", "search": "The learned potential PET-MAD with D3 proposed poses from 64 starts and 8 further moves. DFT took a few steps in 2 trials, and went on to relax 2. The search didn't look for reactions with the surface or for sites beneath it, which may lie lower. Starts were put in contact, so a barrier may lie between the gas and a structure here.", "known_errors": "Against 25 measured energies of small molecules on bare MgO, TiO₂ and ZnO, r²SCAN+rVV10 passed our check. It missed them by 0.12 eV on average (20% of their mean), always binding too strongly, and changes between like cases by 0.08 eV (23%). The other methods' errors in the energies were 9% in rev-vdW-DF2, 17% in RPBE-D3, 24% in HSE06-D3 and 19% in ωB97M-V. None of those adsorbates had Cl, so this case counts as unchecked. In 76 adsorptions of molecules on silicon and, less often, its oxide and nitride, mostly weak ones, the mean differences from our values corrected to CCSD(T) were 8% (0.05 eV) for r²SCAN+rVV10, 10% for rev-vdW-DF2, 12% for ωB97M-V, 15% for RPBE-D3 and 17% for HSE06-D3. In 70 random cases, two searches that were at least as thorough as this one differed by over 0.05 eV in five (by up to 1.2 eV, or about 50%), and in a sixth only one of them found a minimum with the molecule whole. So a lower structure is missed in a few per cent or more. In 25 cases, 1.3 to 2 times the area moved the energy by 0.02 eV on average (1%), and 0.19 at most. In 27 cases on nine crystalline faces, a slab half as thick again moved it by 0.01 eV on average (1%) and 0.08 at most, but on rutile TiO₂(110) the thickness moved it by up to 0.3 eV (12%).", "notes": ["This slab is the plain cut of the crystal's low-temperature form, and leaves out any reconstruction of the real face."], "doubts": ["Some of these results are doubtful; see the notes after them."], "adsorption_energy_eV": {"r²SCAN+rVV10": -1.87, "rev-vdW-DF2": -2.02, "RPBE-D3": -1.95, "HSE06-D3": -1.2}, "the_same_from_half_of_Cl2_eV": {"r²SCAN+rVV10": -0.56, "rev-vdW-DF2": -0.61, "RPBE-D3": -0.66, "HSE06-D3": 0.12}, "in_r²SCAN+rVV10": {"geometry": {"about": "A bond here is a distance within 0.4 Å of the sum of two covalent radii, or 0.3 Å with H.", "binding": "It is bonded to 1 Ti of the surface.", "bonds_to_the_surface": {"adsorbate Cl to surface Ti (which had bonds to 5 O)": {"ang": [2.25], "bond_index_ICOBI": [0.92]}}, "height_of_its_lowest_Cl_over_the_outermost_O_and_Ti_ang": 2.49, "largest_move_in_the_slab_but_for_H_ang": {"Ti": 0.32}, "shortest_distance_to_its_periodic_images_ang": 11.0}, "parts_of_the_energy_eV": {"straining_the_slab": 1.05, "joining_the_two_in_those_shapes": -2.92}, "rVV10's_term_within_the_whole_eV": -0.11, "bader_charges_e": {"net_on_the_adsorbate's_atoms": -0.61, "at_its_closest_bonds_before_and_after": {"surface Ti (which had bonds to 5 O)": [2.29, 2.3]}}, "shift_of_the_vacuum_level_on_adsorption_eV": 0.75, "moments_muB": {"free_adsorbate": 1.0, "clean_slab": 0.0, "slab_with_the_adsorbate": 1.0, "of_which_on_the_adsorbate_by_hirshfeld": 0.0, "largest_on_an_atom_of_the_slab": {"O": 0.09}}, "vibrations": {"about": "Harmonic and unscaled. The slab is fixed but for atoms bonded to the adsorbate (unless 6.5 or more times as heavy as their partner), so some modes are partly the slab's. The zero-point change is with all of it fixed. The adsorbed list has only modes with over 12% of their kinetic energy on the adsorbate. Modes against the surface are rough, and those under 100 cm⁻¹ aren't listed.", "adsorbed_per_cm": [416], "change_of_zero_point_energy_on_adsorption_eV": 0.03}, "structure": {"about": "In Å, from the slab's nearest atom, with z along the outward normal.", "cell_ang": [[11.005, 0.0, 0.0], [0.0, 11.005, 0.0], [0.0, 0.0, 25.0]], "adsorbate": ["Cl 0.14 0.01 2.25"], "nearest_atoms_of_the_slab": ["Ti 0.00 0.00 0.00", "O -1.25 1.38 -0.28", "O -1.24 -1.37 -0.28", "O 1.52 1.41 -0.29", "O 1.53 -1.38 -0.29", "O 0.12 0.03 -2.19", "Ti 2.79 2.73 -0.32", "Ti 2.78 -2.74 -0.31", "Ti -2.71 2.75 -0.31", "Ti -2.71 -2.75 -0.31"]}}, "orbital_levels_from_the_vacuum_eV": {"about": "A thin slab's edges differ from a thick crystal's, and may be those of either face. An empty level within 1.2 eV of the vacuum is left out.", "r²SCAN+rVV10": {"clean_slab_over_the_whole_zone": {"highest_filled": -5.5, "lowest_empty": -3.78}, "free_adsorbate": {"highest_filled": -8.41, "lowest_empty": -7.13}, "clean_slab_on_the_mesh": {"highest_filled": -5.65, "lowest_empty": -3.76}, "with_the_adsorbate_on_the_mesh": {"highest_filled": -6.4, "lowest_empty": -6.38, "shares_of_those_on_the_adsorbate": [0.0, 0.0]}}, "HSE06": {"clean_slab_over_the_whole_zone": {"highest_filled": -6.16, "lowest_empty": -3.3}, "free_adsorbate": {"highest_filled": -9.18, "lowest_empty": -6.64}, "clean_slab_on_the_mesh": {"highest_filled": -6.31, "lowest_empty": -3.28}, "with_the_adsorbate_on_the_mesh": {"highest_filled": -6.96, "lowest_empty": -6.69, "shares_of_those_on_the_adsorbate": [0.0, 0.0]}}}, "notes_on_the_results": {"doubts": ["In HSE06, the DFT code gave the warning gap_may_close for the slab with the adsorbate.", "Its unpaired spin is spread over the slab in r²SCAN+rVV10. A self-trapped state, which could be lower, above all in a hybrid, wasn't searched for.", "With the adsorbate the slab has little or no gap in r²SCAN+rVV10, so the energy may depend more than usual on the cell, the mesh and the functional."]}, "runs_below": "They are those on the slab with its adsorbate, and any that ran out of memory. The references' had like inputs, and are left out with their warnings. The first steps were stopped after six on purpose, which the DFT code can call a failure.", "run_times": ["search for poses with the learned potential PET-MAD-S 1.6.0 and D3 (105 atoms): 458 s on 16 vCPUs (Intel Xeon).", "r²SCAN+rVV10 first steps from several poses in the DFT code (105 atoms): 1,168 s on 8 vCPUs (Intel Xeon).", "r²SCAN+rVV10 relaxation (105 atoms): 347 s on 8 vCPUs (AMD EPYC).", "r²SCAN+rVV10 forces at displaced structures, for vibrations, in the DFT code (105 atoms): 796 s on 8 vCPUs (AMD EPYC).", "r²SCAN+rVV10 single point (105 atoms): 428 s on 16 vCPUs (AMD EPYC).", "rev-vdW-DF2 and RPBE single points (105 atoms): 727 s on 16 vCPUs (Intel Xeon).", "run in the DFT code that needed more memory: 2,540 s on 16 vCPUs (Intel Xeon).", "HSE06 single point (105 atoms): 1,129 s on 32 vCPUs (AMD EPYC).", "run in the DFT code that needed more memory, 2 runs: 724 to 804 s each on 8 vCPUs (AMD EPYC, Intel Xeon).", "r²SCAN+rVV10 single point (105 atoms): 518 s on 32 vCPUs (AMD EPYC)."]}